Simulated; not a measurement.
{"formula": "NaLaTeS", "space_group": "R-3m", "property": "electric field gradients and quadrupole couplings", "method": {"name": "r²SCAN+rVV10", "program": "dft", "known_error": "In our tests on 74 crystals, 83 quadrupole couplings of various elements lay typically 10% from the measured ones, and within 25% four times in five, though small ones can be far off."}, "notes": ["The gradients are for atoms at rest. Vzz is the tensor's principal value of largest size. A coupling is the size of eQVzz/h, for the isotope's tabulated quadrupole moment Q (Stone, IAEA, INDC(NDS)-0833, 2021).", "Spin–orbit coupling is left out, which can move the gradients at and beside Te. In our tests it moved some heavy elements' by next to nothing, and Bi's in Bi₂Se₃ by over half.", "The remaining notes are on the crystal's structure and ground state.", "The gap in r²SCAN+rVV10 is typically 20 to 30% too narrow, by our tests.", "With spin–orbit coupling a gap in r²SCAN+rVV10 is usually too narrow, so it needn't be nearer the real one than the gap without."], "values": {"sites": {"Na": {"Vzz_1e21_V_per_m2": 0.172, "asymmetry": 0.0, "Vzz_axis": "along c (towards a neighbouring Te)", "isotope": "23Na", "quadrupole_coupling_size_MHz": 0.433, "highest_NQR_line_MHz": 0.217}, "La": {"Vzz_1e21_V_per_m2": 1.82, "asymmetry": 0.0, "isotope": "139La", "quadrupole_coupling_size_MHz": 9.08, "highest_NQR_line_MHz": 1.95}, "Te": {"Vzz_1e21_V_per_m2": 1.98, "asymmetry": 0.0}, "S": {"Vzz_1e21_V_per_m2": -0.72, "asymmetry": 0.0, "isotope": "33S", "quadrupole_coupling_size_MHz": 1.2, "highest_NQR_line_MHz": 0.6}}}, "structure": {"cell": {"a": 4.824, "c": 35.806}, "sites": [["Na", "6c", 0, 0, 0.1954], ["La", "6c", 0, 0, 0.383], ["Te", "6c", 0, 0, 0.1066], ["S", "6c", 0, 0, 0.3031]], "relaxed_in": "r²SCAN+rVV10", "starting_structure": "a calculated one from the Alexandria database"}, "ground_state": {"method": "r²SCAN+rVV10", "program": "dft", "energy_above_hull_meV_per_atom": 26, "magnetic_order": "none"}, "run_times": {"this_property": ["r²SCAN+rVV10 single point with electric field gradients (8 atoms, 200 k-points): 27 s on 4 vCPUs (Intel Xeon)."]}}